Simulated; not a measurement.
{"formula": "RbK2CrF8", "space_group": "P2/m", "property": "refractive index and optical absorption", "method": {"name": "r²SCAN+U by independent particles, moved to HSE06's gap, without excitons, local fields, phonons or spin–orbit coupling", "program": "dft", "known_error": "We have no test on magnets, and in our tests on 54 other crystals with direct gaps over 1.2 eV, it missed the refractive index measured below the gap by 3% on average."}, "notes": ["Those differ slightly, which adds to the error of any difference between the runs, and can by itself fail a check.", "The onsets share the error of HSE06's gap. In our tests on 44 magnetic insulators of 3d metals, HSE06 missed the measured gap, mostly an edge of absorption, by 0.7 eV on average, and was usually too wide.", "The remaining notes are on the crystal's structure and ground state.", "In our tests on five chlorides and bromides, the gap in r²SCAN with a U was up to 1.5 eV too narrow. We have tested no fluoride, whose gap may be several eV too narrow.", "r²SCAN+U can choose the wrong magnetic order, or give one to a crystal that really has none."], "caution": "Some of these results are doubtful; see the notes after them.", "values": {"refractive_index_at_long_wavelengths": 1.51, "electronic_permittivity": 2.3, "refractive_index_at_589_nm": 1.54, "refractive_index_at_589_nm_by_polarisation": {"nearly perpendicular to the ab plane": 1.47, "along b": 1.5, "at 7° from a": 1.64}, "birefringence_at_long_wavelengths": 0.141, "birefringence_at_589_nm": 0.173, "abbe_number": 28, "onset_of_direct_absorption_at_1_per_μm_eV": 3.32, "onset_above_band_gap_eV": 0.06, "onset_of_direct_absorption_at_10_per_μm_eV": 4.72, "direct_absorption_at_589_nm_per_μm": 0, "efficiency_of_an_ideal_solar_cell_0.5_μm_thick_by_direct_absorption_percent": 0.8}, "structure": {"cell": {"a": 4.716, "b": 5.438, "c": 7.862, "beta": 103.82}, "sites": [["Rb", "1a", 0, 0, 0], ["K", "2n", 0.3892, 0.5, 0.6914], ["Cr", "1c", 0, 0, 0.5], ["F", "2m", 0.3076, 0, 0.7006], ["F", "2n", 0.2873, 0.5, 0.9974], ["F", "4o", 0.17, 0.2373, 0.3964]], "relaxed_in": "r²SCAN+U (U = 1 eV on Cr)", "starting_structure": "a calculated one from the Alexandria database"}, "ground_state": {"method": "r²SCAN+U", "program": "dft", "energy_above_hull_meV_per_atom": 24, "magnetic_order": "ferrimagnetic", "kind_of_order_is_decided_in_this_method": false}, "notes_on_the_results": {"notes": ["Every transition is moved up by 2.06 eV, which makes the least direct gap 3.26 eV, as in HSE06. That is also its band gap.", "The transition across r²SCAN+U's least direct gap is forbidden or nearly so: its Kane energy 2|p|²/m is under 0.01 eV. The first transition at that point whose mean Kane energy is 1 eV or more lies 2.30 eV higher.", "Some polarisation reaches 1 per μm at 3.30 eV, and each has done so by 4.85 eV. But they don't all reach it at once until 5.07 eV.", "Up to 10 eV, the mean ε₂, smoothed by 0.1 eV, has 7 peaks, of which the lowest in energy and the most prominent are 0.12 at 3.4 eV, 2.2 at 4.8 eV, 2.1 at 5.6 eV and 2.4 at 9.5 eV.", "The mean indices, the absorption, its onsets and the efficiency are from n and k averaged over the three principal polarisations, whose permittivities are the eigenvalues of the complex tensor. The electronic permittivity is the mean of those eigenvalues in the static limit, and so needn't be the mean index squared.", "At photon energies where a polarisation has a negative ε₁ and an ε₂ under 0.05, it reflects light and hardly absorbs it, so its k counts as zero in the absorption, the onsets and the efficiency.", "The shift exceeds the gap that it corrects, so the strength of the absorption near the edge is uncertain. Where that absorption is strong, the index is uncertain too, even at long wavelengths. In a magnet one shift for all transitions is crude, and those within an ion's own shell, which colour many such crystals, are missing.", "The remaining notes are on the crystal's structure and ground state.", "The crystal's relaxation began in space group P-1 with 12 atoms in the primitive cell, and ended within 0.03 Å of the higher symmetry of space group P2/m.", "The magnetic order is undecided, since the orders that were compared may have ended in different structures or states."]}, "run_times": {"this_property": ["HSE06 single point with band energies (24 atoms, 18 k-points, bands at 6 k-points, spin-polarised): 2.4 min on 16 vCPUs (Intel Xeon).", "PBEsol+U single point (24 atoms, 8 k-points, spin-polarised): 44 s on 4 vCPUs (Intel Xeon).", "PBEsol+U single point (24 atoms, 8 k-points, spin-polarised): 9 s on 16 vCPUs (Intel Xeon).", "PBEsol+U search for the lowest filling of the orbitals (24 atoms, 8 k-points, spin-polarised, light settings): 2.7 min on 4 vCPUs (Intel Xeon).", "HSE06 single point with band energies (24 atoms, 18 k-points, bands at 6 k-points, spin-polarised): 21 min on 16 vCPUs (Intel Xeon).", "r²SCAN+U single point with independent-particle optics, 2 runs (24 atoms, 100 k-points, spin-polarised): 3.5 min (1 k-point for the optics, 42 empty bands) and 50 min (90 empty bands, k·p interpolation between the k-points) on 16 vCPUs (Intel Xeon).", "Together these used 21 vCPU-hours."]}}